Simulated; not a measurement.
{"formula": "LaPO4", "space_group": "P6_222", "property": "Pockels effect", "method": {"name": "r²SCAN perturbation theory for χ⁽²⁾, the Raman tensors, the Born charges and the vibrations at Γ, in a clamped cell at 0 K and at low optical frequency", "program": "The DFT code, with our own scripts for combining those by Veithen, Gonze and Ghosez's formula", "known_error": "In our tests on ten bulk crystals with gaps over 1.5 eV in r²SCAN, a main entry was typically 16% from the measured one and 0.6 to 1.3 times it, but three or four times off against films of AlN and GaN, and other entries were rougher."}, "notes": ["r is in Voigt's notation, with x along a and z along c. Symmetry gives the entries that aren't listed, and all change sign in the inverted crystal.", "Each largest value is over all polarisations of the light and directions of the field. The field's sense, which isn't given, is the one that makes r positive, and its parts' signs follow that.", "A field E changes the refractive index n by −n³rE/2.", "The remaining notes are on the crystal's structure and ground state.", "A real form can lie above another if it is made at high pressure or temperature. DFT can also misrank two forms, as r²SCAN puts rutile above anatase, and hcp Co above bcc.", "The gap in r²SCAN is typically 20 to 30% too narrow, by our tests."], "structure": {"cell": {"a": 7.239, "c": 6.464}, "sites": [["La", "3c", 0.5, 0, 0], ["P", "3d", 0.5, 0, 0.5], ["O", "12k", 0.136, 0.4477, 0.3121]], "relaxed_in": "r²SCAN", "starting_structure": "a calculated one from the Materials Project"}, "values": {"largest_r_pm_per_V": 0.09, "largest_n3r_pm_per_V": 0.43, "largest_n3r_over_the_permittivity_along_the_field_pm_per_V": 0.05, "of_the_largest_r": {"light_polarised": "at θ = 45° from z, at any φ", "field": "at θ = 90° from z and at the light's φ plus 90°", "electrons_part_pm_per_V": 0.0, "ions_part_pm_per_V": 0.09, "clamped_permittivity_along_the_field": 7.76, "vibrations_that_give_most": [{"frequency_cm-1": 211, "part_pm_per_V": -0.83, "kinetic_energy": "72% on O, 14% on P and 14% on La"}, {"frequency_cm-1": 233, "part_pm_per_V": 0.62, "kinetic_energy": "74% on O and 16% on La"}, {"frequency_cm-1": 148, "part_pm_per_V": 0.34, "kinetic_energy": "52% on O, 28% on La and 19% on P"}]}, "r_pm_per_V": {"r41": 0.09}, "electrons_parts_pm_per_V": {"r41": 0.0}, "ions_parts_pm_per_V": {"r41": 0.09}, "refractive_indices_for_light_polarised": {"across c": 1.639, "along c": 1.728}}, "measured": ["Measured on LaPO4 (monazite, P21/c): refractive index 1.785 (at 589 nm, least principal value).", "Measured on LaPO4 (monazite, P21/c): refractive index 1.84 (at 589 nm, greatest principal value).", "Measured on LaPO4 (monazite, P21/c): refractive index 1.787 (at 589 nm, middle principal value)."], "ground_state": {"method": "r²SCAN", "program": "dft", "energy_above_hull_meV_per_atom": 36, "magnetic_order": "none"}, "notes_on_the_results": {"notes": ["The electrons' response keeps r²SCAN's own gap, which is about 5.6 eV on its k-mesh, though a mesh can miss the band edges. The cell is clamped, as above its acoustic resonances, so the part that a piezoelectric strain adds is left out.", "An assumed error of 0.06 eV/Å² in the force constants could change the largest r by about 0.04 pm/V.", "The product n³r is largest for about the same light and field as r.", "The ratio of n³r to the clamped permittivity along the field is largest for about the same light and field as r.", "The remaining notes are on the crystal's structure and ground state.", "The crystal lies 36 meV per atom above another structure of this formula, a measured one (COD 9001647) in space group P2_1/c."]}, "run_times": {"this_property": ["r²SCAN DFPT Raman tensors and χ⁽²⁾ with their ground state (18 atoms, 3×3×3 k-mesh, further k-points of its own for the field's response): 56 s on 16 vCPUs (Intel Xeon).", "r²SCAN DFPT Γ-point phonons, permittivity and Born charges with their ground state (18 atoms, 4×4×4 k-mesh, further k-points of its own for the field's response): 51 s on 16 vCPUs (AMD EPYC).", "Together these used 29 vCPU-minutes."]}}